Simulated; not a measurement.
{"formula": "Ta2Co2AlSb", "space_group": "I-42d", "property": "elastic stiffness", "method": {"name": "r²SCAN, from the stresses under strains of about 1% with the atoms relaxed, at 0 K", "program": "dft", "known_error": "In our tests of r²SCAN on semiconductors and insulators without moments, the bulk modulus was typically 6% from the measured one (167 crystals), and the shear modulus 4%, mostly too high (57)."}, "notes": ["The constants are the independent ones, in Voigt's notation, with x along a and y in the plane of a and b.", "The first three moduli are a polycrystal's, as Hill's means of Reuss's and Voigt's bounds, and they give the sound speeds and the Debye temperature. The hydrostatic bulk modulus is a single crystal's, in the limit of zero pressure. The minimum conductivity is Cahill's estimate of what vibrations alone would carry in the same solid fully disordered, at high temperature, and isn't the crystal's.", "An elastically stable crystal can still have unstable vibrations.", "The values leave out spin–orbit coupling.", "The remaining notes are on the crystal's structure and ground state.", "r²SCAN puts the magnetic metals Cr, Fe and Co too low in energy beside many of their compounds, so one that has been made can seem unstable, most of all where that element is among its competing phases.", "In an intermetallic compound, boride, carbide or silicide of a transition metal, the gap in r²SCAN can be too wide as well as too narrow."], "structure": {"cell": {"a": 5.818, "c": 11.63}, "sites": [["Ta", "8c", 0, 0, 0.2434], ["Co", "8d", 0.2466, 0.25, 0.125], ["Al", "4a", 0, 0, 0], ["Sb", "4b", 0, 0, 0.5]], "relaxed_in": "r²SCAN", "starting_structure": "a calculated one from the Open Quantum Materials Database"}, "values": {"bulk_modulus_GPa": 184, "shear_modulus_GPa": 105, "young_modulus_GPa": 265, "poisson_ratio": 0.26, "elastically_stable": true, "elastic_constants_GPa": {"C11": 345, "C12": 106, "C13": 104, "C33": 338, "C44": 96.4, "C66": 97.5}, "density_g_per_cm3": 10.6, "hydrostatic_bulk_modulus_GPa": 184, "bulk_modulus_bounds_GPa": [184, 184], "shear_modulus_bounds_GPa": [105, 106], "universal_anisotropy_index": 0.05, "bulk_over_shear_modulus": 1.75, "young_moduli_along_x_y_z_GPa": [295, 295, 290], "linear_compressibilities_along_x_y_z_per_TPa": [1.79, 1.79, 1.86], "longitudinal_sound_speed_km_per_s": 5.53, "transverse_sound_speed_km_per_s": 3.15, "mean_sound_speed_km_per_s": 3.5, "debye_temperature_K": 410, "minimum_lattice_thermal_conductivity_W_per_m_K": 1.0}, "ground_state": {"method": "r²SCAN", "program": "dft", "energy_above_hull_meV_per_atom": 51, "magnetic_order": "none"}, "run_times": {"this_property": ["r²SCAN relaxation in a fixed cell for the elastic constants, 4 runs (12 atoms, 5×5×5 k-mesh, 4 steps): 16 to 24 s each on 16 vCPUs (AMD EPYC), summing to 81 s."]}}